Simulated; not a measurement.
{"formula": "SrHfS3", "space_group": "Pnma", "property": "Raman spectrum", "method": {"name": "harmonic modes at Γ, from force constants, Born charges and Raman tensors by perturbation theory in r²SCAN, with Placzek's formula for a powder's areas at 532 nm and 300 K, off resonance", "program": "The DFT code, with our own scripts for the modes, their symmetries and their areas", "known_error": "In our tests on 40 insulators, half of 110 measured Raman lines were met within 1.4%, and nine in ten within 7%; the line of largest area was the one that is measured strongest in 8 of 10 crystals (whose spectra we took from memory), and no efficiency was set against a measured one."}, "notes": ["Strongest means of largest area. Widths aren't calculated, and a narrow line may stand taller.", "Only a few kinds of bond are examined in naming a mode's motion, so it may also stretch others.", "The values leave out spin–orbit coupling.", "The remaining notes are on the crystal's structure and ground state.", "The gap in r²SCAN is typically 20 to 30% too narrow, by our tests.", "With spin–orbit coupling a gap in r²SCAN is usually too narrow, so it needn't be nearer the real one than the gap without."], "caution": "Some of these results are doubtful; see the notes after them.", "values": {"lines_allowed_by_symmetry": 24, "strongest_line_cm-1": 167, "strongest_line_percent_of_area": 21, "strongest_line_efficiency_1e-9_per_cm_per_sr": 390, "total_efficiency_1e-9_per_cm_per_sr": 1900, "lines": [{"frequency_cm-1": 85, "symmetry": "B2g", "area_percent_of_strongest": 33, "kinetic_energy_and_motion": "Sr 87%"}, {"frequency_cm-1": 89, "symmetry": "Ag", "area_percent_of_strongest": 9, "kinetic_energy_and_motion": "Sr 88%"}, {"frequency_cm-1": 94, "symmetry": "B3g", "area_percent_of_strongest": "<1", "kinetic_energy_and_motion": "Sr 97%"}, {"frequency_cm-1": 102, "symmetry": "Ag", "area_percent_of_strongest": 14, "kinetic_energy_and_motion": "Sr 73%, S 27%"}, {"frequency_cm-1": 111, "symmetry": "B1g", "area_percent_of_strongest": "<1", "kinetic_energy_and_motion": "Sr 86%"}, {"frequency_cm-1": 114, "symmetry": "B2g", "area_percent_of_strongest": 40, "kinetic_energy_and_motion": "Sr 83%, S 17%"}, {"frequency_cm-1": 130, "symmetry": "Ag", "area_percent_of_strongest": 22, "kinetic_energy_and_motion": "S 79%, Sr 21%"}, {"frequency_cm-1": 138, "symmetry": "B2g", "area_percent_of_strongest": 4, "kinetic_energy_and_motion": "S 86%"}, {"frequency_cm-1": 139, "symmetry": "B1g", "area_percent_of_strongest": 2, "kinetic_energy_and_motion": "S 96%"}, {"frequency_cm-1": 167, "symmetry": "Ag", "area_percent_of_strongest": 100, "kinetic_energy_and_motion": "S 99%"}, {"frequency_cm-1": 173, "symmetry": "B3g", "area_percent_of_strongest": "<1", "kinetic_energy_and_motion": "S 100%"}, {"frequency_cm-1": 188, "symmetry": "B2g", "area_percent_of_strongest": 2, "kinetic_energy_and_motion": "S 93%"}, {"frequency_cm-1": 197, "symmetry": "B1g", "area_percent_of_strongest": "<1", "kinetic_energy_and_motion": "S 91%"}, {"frequency_cm-1": 212, "symmetry": "Ag", "area_percent_of_strongest": 48, "kinetic_energy_and_motion": "S 86%"}, {"frequency_cm-1": 234, "symmetry": "B3g", "area_percent_of_strongest": 5, "kinetic_energy_and_motion": "S 97%"}, {"frequency_cm-1": 237, "symmetry": "Ag", "area_percent_of_strongest": 90, "kinetic_energy_and_motion": "S 97%"}, {"frequency_cm-1": 238, "symmetry": "B2g", "area_percent_of_strongest": "<1", "kinetic_energy_and_motion": "S 98%"}, {"frequency_cm-1": 246, "symmetry": "B2g", "area_percent_of_strongest": 82, "kinetic_energy_and_motion": "S 94%"}, {"frequency_cm-1": 300, "symmetry": "B1g", "area_percent_of_strongest": 3, "kinetic_energy_and_motion": "S 100%; stretches Hf–S"}, {"frequency_cm-1": 306, "symmetry": "B3g", "area_percent_of_strongest": 6, "kinetic_energy_and_motion": "S 100%; stretches Hf–S"}, {"frequency_cm-1": 308, "symmetry": "Ag", "area_percent_of_strongest": 21, "kinetic_energy_and_motion": "S 100%; stretches Hf–S"}, {"frequency_cm-1": 396, "symmetry": "B1g", "area_percent_of_strongest": 1, "kinetic_energy_and_motion": "S 99%; stretches Hf–S"}, {"frequency_cm-1": 399, "symmetry": "B2g", "area_percent_of_strongest": "<1", "kinetic_energy_and_motion": "S 100%; stretches Hf–S"}, {"frequency_cm-1": 421, "symmetry": "B3g", "area_percent_of_strongest": "<1", "kinetic_energy_and_motion": "S 100%; stretches Hf–S"}], "optical_modes_by_where_symmetry_allows_them": {"Raman": "7Ag + 5B1g + 7B2g + 5B3g", "infrared": "9B1u + 7B2u + 9B3u", "neither Raman nor infrared": "8Au"}, "mean_electronic_permittivity": 7.33}, "structure": {"cell": {"a": 7.088, "b": 9.746, "c": 6.741}, "sites": [["Sr", "4c", 0.0768, 0.25, 0.4768], ["Hf", "4a", 0, 0, 0], ["S", "4c", 0.4823, 0.25, 0.5941], ["S", "8d", 0.1981, 0.548, 0.694]], "relaxed_in": "r²SCAN", "starting_structure": "a calculated one from the Materials Project"}, "ground_state": {"method": "r²SCAN", "program": "dft", "energy_above_hull_meV_per_atom": 7, "magnetic_order": "none"}, "notes_on_the_results": {"notes": ["The line at 237 cm⁻¹ is 90% as strong as the strongest, so a small error could make them change places.", "In the vibration at 167 cm⁻¹, with the largest move of an atom taken as 0.1 Å, the first-order changes of length include +0.01 to +0.02 Å for Hf–S (2.52 to 2.55 Å long, and changing most at 2.54) and −0.08 to +0.03 Å for Sr–S (2.97 to 3.36 Å long, and changing most at 2.98).", "For the three strongest lines, the sites with at least 15% of the kinetic energy are: S1 (71%) and S2 (28%) in the Ag line at 167 cm⁻¹; S1 (68%) and S2 (30%) in the Ag line at 237 cm⁻¹; S2 (75%) and S1 (18%) in the B2g line at 246 cm⁻¹. An element's sites are numbered in the structure's order.", "With a least direct gap of only 1.82 eV in r²SCAN, the Raman strengths are rough, and in our test a gap of 1.2 eV gave ZnO the wrong strongest line. They grow fast as a gap narrows, so any error in the gap shows in them, and a laser of 2.33 eV that is near the real gap, or above it, gives other strengths, by resonance.", "A separate calculation of its harmonic spectrum, by frozen waves, found no imaginary mode at its own wavevectors.", "The remaining notes are on the crystal's structure and ground state.", "The crystal lies 7 meV per atom above another structure of this formula, one from OQMD in space group Pnma too but with its atoms arranged differently."]}, "run_times": {"this_property": ["r²SCAN DFPT Γ-point phonons, permittivity and Born charges with their ground state (20 atoms, 36 k-points, further k-points of its own for the field's response): 3.1 min on 16 vCPUs (AMD EPYC).", "r²SCAN DFPT Raman tensors and χ⁽²⁾ with their ground state (20 atoms, 48 k-points, 245-point k-mesh for the density and further k-points of its own for the field's response): 8.1 min on 16 vCPUs (AMD EPYC).", "Together these used 3.0 vCPU-hours."]}}